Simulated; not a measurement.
{"formula": "InAs", "space_group": "F-43m", "property": "point defect", "of": {"defect": "Te on As's site"}, "method": {"name": "r²SCAN+rVV10 supercell at one k-point, searched from several starting structures in PBEsol, corrected for its size, and set against HSE06's band edges, with the energies of the states that are stable or nearly so from a larger supercell of 128 atoms", "program": "VASP 6.6.1, with our DFT code for the band edges and the permittivity, and pydefect 0.10.1 for the correction", "known_error": "Twenty donors' levels were 0.15 eV from measured ones on average, but the seven deeper than 0.1 eV were 0.4 off and the worst 1.4; formation energies were 0.5 eV off for Schottky and Frenkel pairs, nearly all in halides, and a like calculation of neutral oxygen vacancies was 0.8 eV off; those tests had no larger supercell. This method failed a later check on impurities in Ge, which was that check's only host with a gap under 1 eV. It missed 7 of 21 measured levels, and we allowed at most a fifth. With each missed one put at a band edge, it was off by 24% of the gap on average, and a guess of mid-gap by 23%. That leaves out 9 more, which it hadn't settled or hadn't been run for."}, "caution": "Some of these results are doubtful; see the notes after them.", "values": {"host_band_gap_eV": 0.43, "stable_charges": [1, 0], "transition_levels": [{"charges": "+1/0", "above_valence_band_eV": 0.42, "below_conduction_band_eV": 0.0, "kind": "shallow donor"}], "formation_energy_with_fermi_level_at_valence_band_top_eV": {"+1": -0.43, "0": -0.01}, "formation_energy_with_fermi_level_in_mid_gap_eV": -0.22, "growth_for_these_energies": {"favours_the_defect": "most", "chemical_potentials_from_elements_at_0_K_eV": {"Te": -0.87, "As": -0.71}, "in_equilibrium_with": ["solid InTe (structure by analogy)"]}}, "structure": {"cell": {"a": 6.082}, "sites": [["In", "4a", 0, 0, 0], ["As", "4c", 0.25, 0.25, 0.25]], "relaxed_in": "r²SCAN+rVV10", "starting_structure": "a measured one from the Crystallography Open Database"}, "ground_state": {"method": "r²SCAN+rVV10", "program": "our DFT code", "energy_above_hull_meV_per_atom": 0, "magnetic_order": "none"}, "notes_on_the_results": {"notes": ["Charges from +1 to −1 were calculated, in a supercell of 54 atoms whose images lie 12.9 Å apart. There, at one mean-value k-point, away from Γ, VASP relaxed ten defect structures with PBEsol, and then, with r²SCAN+rVV10, the best at each charge that the defect held. A relaxation stops, often at its first step in the second functional, once it is predicted to gain under 4 meV more in the first or 8 meV in the second, and that gain is counted. One that runs out of steps may have up to 50 meV left. The size correction (after Kumagai and Oba) uses a static permittivity of 14.9, from our DFT code's perturbation theory with r²SCAN. That functional gives this crystal a direct gap of only 0.15 eV, so the permittivity is a rough one, from a coarse k-mesh that avoids the points of high symmetry.", "Aligned by the mean electrostatic potential, HSE06's valence-band top lies 0.14 eV below r²SCAN+rVV10's, and its conduction-band bottom 0.16 eV above r²SCAN+rVV10's, whose gap is 0.13 eV with the supercell's settings. Unless it is said below, a deep level stays put while those edges move, so its depth changes by that edge's shift.", "With r²SCAN+rVV10, VASP also relaxed the states that are stable or nearly so in a larger supercell, of 128 atoms whose images lie 17.2 Å apart, and corrected them likewise. That changed their energies by −0.02 eV at +1. The results include those changes, while the structures and any other state's energy are the first cell's. Counting from the valence-band top, the first cell alone gave (+1/0) shallow, under 0.01 eV from the conduction-band bottom by a hydrogen-like model.", "The level (+1/0) is shallow: no deeper state of its electron was found by a search that began in PBEsol, and a hydrogen-like model with a calculated band mass of 0.046 free-electron masses binds it by under 0.01 eV.", "At a charge of +1, it has 4 In at 2.86 Å, where As had 4 In at 2.63 Å.", "At a charge of −1 the extra electrons spread widely from each of the search's usual starting structures that settled in PBEsol, whose conduction band lies too low. So three distorted starting structures were relaxed again at a k-point where that band lies 0.63 eV higher. The lowest structure that kept those electrons localised was relaxed in r²SCAN+rVV10 at the usual k-point, and kept them there too.", "These numbers aren't settled, and are only for information. With the Fermi level at the valence-band top, the formation energy came out at 3.35 eV at a charge of −1.", "When neutral it costs about nothing, so it mixes freely with the host.", "With so narrow a gap in r²SCAN the bands are far from parabolic, so the band mass is rough, and so is a shallow level's depth. Only the nearest neighbours are listed, so longer bonds may be left out.", "The functionals r²SCAN+rVV10, HSE06 and DD-RSH-CAM agree that this defect can turn positive (a donor level), and that it is stable at a charge of +1 and 0. A level counts here however deep it is, and needn't dope the crystal. The one level that can be compared is (+1/0): r²SCAN+rVV10, HSE06 and DD-RSH-CAM make it shallow by the same hydrogen-like model, and differ by 2% of the gap. These results aren't independent: each hybrid starts from r²SCAN+rVV10's structures and spins and tries no other charge, and r²SCAN+rVV10 takes HSE06's band edges.", "The remaining notes are on the crystal's structure and ground state.", "In r²SCAN+rVV10, a gap as narrow as this crystal's is often half the real one, or less."]}, "run_times": {"this_property": ["Our DFT code, r²SCAN single point, 2 runs (2 atoms): 2 s (6×6×6 k-mesh) and 6 s (9×9×9 k-mesh) on 4 vCPUs (AMD EPYC 9R45).", "Our DFT code, r²SCAN single point with band energies, 4 runs (2 atoms, 7×7×7 k-mesh): from 3 s (bands at 2 k-points) to 5 s (bands at 4 k-points) on 4 vCPUs, summing to 16 s.", "Our DFT code, HSE06 single point with band energies, 2 runs (2 atoms, 7×7×7 k-mesh): 5 s (bands at 1 k-point) and 17 s (bands at 2 k-points) on 16 vCPUs (AMD EPYC).", "Our DFT code, r²SCAN DFPT permittivity and Born charges with their ground state (2 atoms, 5×5×5 k-mesh): 16 s on 4 vCPUs (Intel Xeon Platinum 8488C).", "Our DFT code, r²SCAN DFPT Γ-point phonons with their ground state (2 atoms, 5×5×5 k-mesh): 31 s on 4 vCPUs (Intel Xeon Platinum 8259CL).", "pydefect, finite-size charge corrections, 11 runs: 2 to 3 s each on 4 vCPUs (AMD EPYC), summing to 25 s.", "Its runs, timed or not, include those on the perfect crystal, and any on an element, but not those behind its hull of competing phases."]}}